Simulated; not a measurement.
{"formula": "K2MgF4", "space_group": "I4/mmm", "property": "lattice thermal conductivity", "of": {"temperature_K": 300}, "method": {"name": "the phonons' Boltzmann equation with three-phonon, four-phonon and isotope scattering, and wave-like tunnelling between branches, on forces from r²SCAN", "program": "The DFT code, phono3py 4.13 and FourPhonon 1.3, with our own scripts for the force constants", "known_error": "In our test of r²SCAN near 300 K on 44 crystals that are bonded in three dimensions, it lay typically 13% above single crystals' measured values and 50% above polycrystals', and one in ten was off by a factor of 2."}, "notes": ["The crystal is taken as perfectly ordered, and any mixing of its elements on one kind of site, as in a solid solution, would usually lower the conductivity, and greatly if their masses differ widely.", "The conductivity is a mean over directions, for the perfect lattice as it is at 0 K, whether or not that survives to this temperature.", "The force constants were fitted to the forces in 98 randomly displaced supercells, with Born charges found by perturbation theory with r²SCAN.", "The strongest bonds set the cubic forces' share, which says little of a loosely held atom.", "The carriers' medians are weighted by the heat that each mode carries, and that of the free path needn't be the product of the other two. These medians follow whichever modes still carry the heat, so more scattering can raise them.", "Branches are counted from the lowest at each wavevector.", "The phonons' mesh has 1,690 wavevectors, and a listed mode's share of the heat is that of all its equivalent wavevectors together. The modes nearest Γ also stand for the longer waves that the mesh misses, so their shares, and those of the lowest frequencies, depend on the mesh. The four-phonon rates are sampled at random, so the lifetime and share of a mode that is scattered mostly that way can be far off.", "Tunnelling between branches is in the conductivity, and is left out of the shares of the heat and of the medians.", "An element's sites are numbered in the order in which the structure lists them.", "Wavevectors q are in the reciprocal axes of the conventional cell.", "The remaining notes are on the crystal's structure and ground state.", "The gap of a halide in r²SCAN is typically 25 to 35% too narrow, by our tests."], "structure": {"cell": {"a": 3.959, "c": 13.126}, "sites": [["K", "4e", 0, 0, 0.3524], ["Mg", "2a", 0, 0, 0], ["F", "4c", 0, 0.5, 0], ["F", "4e", 0, 0, 0.1522]], "relaxed_in": "r²SCAN", "starting_structure": "a calculated one from the Materials Project"}, "values": {"conductivity_W_per_m_K": 4.0, "conductivity_by_axis_W_per_m_K": {"a": 4.8, "b": 4.8, "c": 2.4}, "isotopically_pure_conductivity_W_per_m_K": 4.0, "conductivity_in_100_nm_grains_W_per_m_K": 3.3, "conductivity_by_axis_within_one_100_nm_grain_W_per_m_K": {"a": 4.1, "b": 4.1, "c": 1.7}, "frequency_below_which_heat_is_carried_in_100_nm_grains_cm-1": {"50%": 100, "90%": 377}, "percent_of_heat_by_the_lowest_three_branches_in_100_nm_grains": 56, "lattice_thermal_diffusivity_mm2_per_s": 1.6, "isochoric_heat_capacity_MJ_per_m3_K": 2.48, "heat_carriers": {"median_free_path_nm": 9.2, "median_speed_km_per_s": 2.9, "median_lifetime_ps": 3.0, "percent_of_heat_capacity_that_carries_half_the_heat": 2.2}, "frequency_below_which_heat_is_carried_cm-1": {"50%": 84, "90%": 356}, "percent_of_heat_by_frequency_cm-1": {"0 to 50": 28, "50 to 100": 30, "100 to 150": 10, "150 to 200": 7, "200 to 250": 4, "250 to 300": 5, "300 to 350": 6, "350 to 400": 5, "400 to 450": 3, "over 450": 3}, "percent_of_heat_by_branch": {"1": 23, "2": 21, "3": 19, "4": 2, "5": 2, "6": 1, "7 to 21": 32}, "modes_that_carry_the_most_heat": [{"branch": 3, "at": "q = (1/13, 0, 1/5)", "equivalent_wavevectors": 8, "frequency_cm-1": 45, "speed_km_per_s": 5.4, "lifetime_ps": 15, "percent_of_heat": 3.5}, {"branch": 3, "at": "q = (1/13, 0, 0)", "equivalent_wavevectors": 4, "frequency_cm-1": 39, "speed_km_per_s": 5.8, "lifetime_ps": 14, "percent_of_heat": 2.4}, {"branch": 1, "at": "q = (1/13, 0, 0)", "equivalent_wavevectors": 4, "frequency_cm-1": 17, "speed_km_per_s": 2.7, "lifetime_ps": 61, "percent_of_heat": 2.4}, {"branch": 2, "at": "q = (0, 0, 1/5)", "equivalent_wavevectors": 2, "frequency_cm-1": 13, "speed_km_per_s": 2.5, "lifetime_ps": 170, "percent_of_heat": 2.0}, {"branch": 1, "at": "q = (0, 0, 1/5)", "equivalent_wavevectors": 2, "frequency_cm-1": 13, "speed_km_per_s": 2.5, "lifetime_ps": 170, "percent_of_heat": 2.0}, {"branch": 1, "at": "q = (1/13, 0, 1/5)", "equivalent_wavevectors": 8, "frequency_cm-1": 26, "speed_km_per_s": 3.2, "lifetime_ps": 14, "percent_of_heat": 1.2}, {"branch": 2, "at": "q = (1/13, 0, 1/5)", "equivalent_wavevectors": 8, "frequency_cm-1": 28, "speed_km_per_s": 3.6, "lifetime_ps": 11, "percent_of_heat": 1.2}, {"branch": 3, "at": "q = (1/13, 1/13, 1/5)", "equivalent_wavevectors": 8, "frequency_cm-1": 57, "speed_km_per_s": 5.3, "lifetime_ps": 5.3, "percent_of_heat": 1.1}], "heat_capacity_weighted_anharmonic_linewidth_percent_of_frequency": 3.6, "that_linewidth_without_four_phonon_scattering_percent": 2.4, "cubic_forces_at_classical_thermal_displacements_percent_of_harmonic": 20, "four_phonon_percent_of_heat_carrying_phonons_scattering": 17, "tunnelling_percent_of_conductivity": 9}, "ground_state": {"method": "r²SCAN", "program": "dft", "energy_above_hull_meV_per_atom": 0, "magnetic_order": "none"}, "notes_on_the_results": {"notes": ["The conductivity would be 26% higher without four-phonon scattering, and 1% lower in the relaxation-time approximation.", "Our own correction for the longest sound waves, which phono3py's mesh samples poorly, gives 7% of the conductivity.", "The grains' walls are taken to scatter every phonon. The conductivity in grains includes 0.34 W/(m K) of tunnelling, which was calculated again with the walls' scattering added to the modes' widths. The values by axis within one grain include tunnelling.", "Tunnelling isn't calculated again for the mean values without four-phonon scattering and with one isotope of each element, but is held at 0.34 W/(m K).", "By the fitted force constants, the lowest optical mode at Γ is 117 cm⁻¹, moving the atoms mostly perpendicular to c, with 96% of its kinetic energy on K; and the lowest mode of the waves that double the cell, at the zone-boundary point q = (0, 0, 1), is 45 cm⁻¹, moving the atoms mostly perpendicular to c, with 45% of its kinetic energy on F (25% on F1 and 20% on F2), 40% on K and 15% on Mg. A mode can be low because its atoms are heavy, so these shares needn't show which atom is held most loosely.", "A separate calculation of its harmonic spectrum, by frozen waves, found no imaginary mode at its own wavevectors."]}, "run_times": {"this_property": ["Drawing of randomly displaced supercells: 1 s on 4 vCPUs (Intel Xeon).", "r²SCAN single point, 102 runs: from 5 s (21 atoms, 12 k-points) to 24 s (35 atoms, 12 k-points) on 4 vCPUs (AMD EPYC), summing to 19 min.", "r²SCAN DFPT permittivity and Born charges with their ground state (7 atoms, 100 k-points, further k-points of its own for the field's response): 5 s on 4 vCPUs (AMD EPYC).", "phono3py and FourPhonon, phonon Boltzmann transport with three-phonon scattering and randomly sampled four-phonon processes, after a fit of force constants to given forces (7 atoms, 1,690 three-phonon q-points): 4.8 min on 16 vCPUs (AMD EPYC).", "Together these used 2.6 vCPU-hours."]}}